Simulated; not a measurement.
{"formula": "C14H28Co3N6O20P4", "space_group": "P-1", "property": "vacancy", "of": {"defect": "H vacancy", "site": ["H", "2i", 0.2478, 0.1745, 0.8246], "charge": 0}, "method": {"name": "r²SCAN+rVV10 supercell, relaxed in a fixed cell", "program": "dft", "known_error": "In 25 pure metals the vacancy's energy was 0.3 eV from the measured one on average and up to 1.1 eV off, and five vacancies other than O's in compounds with a gap were 0.2 to 1.1 eV too low; no alloy or metallic compound was checked, and of magnetic compounds only two oxides, whose O vacancies were 0.3 and 0.9 eV too high."}, "notes": ["It is in an antiferromagnetic supercell of 150 atoms that repeats every 10.0 Å.", "In the compound the chemical potential of H is at most its element's, and wherever it is lower, the vacancy costs less by as much.", "This functional tends to spread holes that may really be localised, with a distortion and a deep level, and no starting structure was made to localise a single one.", "Only the neutral defect was calculated, though in a crystal with a gap a charged one may cost less.", "An element's sites are numbered in the order in which the structure lists them.", "The remaining notes are on the crystal's structure and ground state.", "Without a U, the gap in r²SCAN+rVV10 of a compound with moments on an open d shell can be several times too narrow.", "r²SCAN+rVV10 can choose the wrong magnetic order, or give one to a crystal that really has none."], "values": {"formation_energy_with_its_atom_put_in_its_element_eV": 1.35, "the_same_with_no_atom_moved_eV": 1.88, "element_as": "H₂ molecules", "change_of_net_moment_muB": null}, "structure": {"cell": {"a": 6.417, "b": 8.969, "c": 12.426, "alpha": 75.86, "beta": 80.57, "gamma": 79.67}, "sites": [["N", "2i", -0.0218, 0.33, 0.3566], ["N", "2i", 0.0443, 0.4249, 0.6531], ["N", "2i", 0.2549, 0.5853, 0.9447], ["H", "2i", 0.0303, 0.5075, 0.8738], ["H", "2i", 0.1218, 0.214, 0.6109], ["H", "2i", 0.0425, 0.2147, 0.354], ["H", "2i", 0.1659, 0.3638, 0.9727], ["H", "2i", 0.1543, 0.7144, 0.3804], ["H", "2i", 0.1946, 0.6994, 0.9114], ["H", "2i", 0.2478, 0.1745, 0.8246], ["H", "2i", 0.2614, 0.4292, 0.3478], ["H", "2i", 0.2984, 0.5851, 0.023], ["H", "2i", 0.3539, 0.6819, 0.6404], ["H", "2i", 0.274, 0.1797, 0.1153], ["H", "2i", 0.383, 0.3624, 0.6518], ["H", "2i", 0.3896, 0.5473, 0.8951], ["H", "2i", 0.4808, 0.8441, 0.9233], ["Co", "1a", 0, 0, 0], ["Co", "2i", 0.4368, 0.0233, 0.2883], ["C", "2i", 0.0107, 0.7276, 0.3403], ["C", "2i", 0.0462, 0.8259, 0.2202], ["C", "2i", 0.0899, 0.4842, 0.9546], ["C", "2i", 0.091, 0.4428, 0.3503], ["C", "2i", 0.2341, 0.6095, 0.6447], ["C", "2i", 0.2493, 0.4545, 0.6501], ["C", "2i", 0.476, 0.0893, 0.4923], ["P", "2i", 0.0244, 0.9708, 0.767], ["P", "2i", 0.3198, 0.7848, 0.145], ["O", "2i", 0.0226, 0.1294, 0.114], ["O", "2i", 0.0941, 0.193, 0.854], ["O", "2i", 0.1132, 0.0513, 0.3151], ["O", "2i", 0.258, 0.9482, 0.7243], ["O", "2i", 0.2924, 0.8849, 0.0265], ["O", "2i", 0.3719, 0.6129, 0.1442], ["O", "2i", 0.4108, 0.1935, 0.1344], ["O", "2i", 0.3981, 0.1654, 0.4053], ["O", "2i", 0.4717, 0.8409, 0.2041], ["O", "2i", 0.5175, 0.1461, 0.5678]], "relaxed_in": "r²SCAN+rVV10", "starting_structure": "a measured one from the Crystallography Open Database"}, "ground_state": {"method": "r²SCAN+rVV10", "program": "dft", "energy_above_hull_meV_per_atom": 176, "magnetic_order": "antiferromagnetic"}, "notes_on_the_results": {"notes": ["Of the sites that DFT relaxed, the cheapest is H7.", "Relaxing moves the nearest atom, O, by 0.11 Å outwards. The distances that shorten by 0.4 Å or more, to under 3.6 Å, are 1 H–H from 3.80 to 3.32 Å and 1 H–H from 4.00 to 3.43 Å.", "It has a net moment of 0.46 μB. This cell's electrons don't divide between the spins in whole numbers, as a lone defect's would, so its moment is unsure. The crystal's gap in r²SCAN+rVV10 is 1.45 eV, and the vacancy leaves 1.0 empty states in it, about 0.9 eV above the valence band, and 1.0 holes in the valence band or near it. Electrons or holes crowd the band of so small a cell, and an estimate of that, 0.16 eV, has been taken off the energy. Even so, the vacancy's energy can lie 0.5 eV from a lone one's.", "A learned potential (PET-OMat) gave DFT its first guesses, and found no other low minimum by pushing the atoms around this vacancy. From the undistorted crystal, DFT reached the same energy. Also relaxed: H11 from a pushed guess, 0.02 eV higher (its largest move is H's 1.46 Å and its shortest new contact is H–O at 0.99 Å); H9, 0.02 eV higher (its largest move is H's 0.56 Å); H3, 0.11 eV higher (its largest move is H's 1.13 Å); H13, 0.21 eV higher; H6 from the undistorted crystal, 0.25 eV higher; H11 from its first guess, 0.31 eV higher; H14 from the undistorted crystal, 0.37 eV higher; H2, 0.67 eV higher; H1, 0.83 eV higher; H4, 0.83 eV higher; H8, 0.97 eV higher. H5 doesn't count, since on relaxing a neighbour moves into the vacancy. Further sites were relaxed only with that potential, which puts H12 and H10 higher, though it can misrank them."]}, "run_times": {"this_property": ["Choice of a supercell: 2 s on 16 vCPUs (AMD EPYC).", "The learned potential PET-OMat, relaxations of a supercell with a vacancy (149 atoms, 14 defect positions): 17 min on 16 vCPUs (Intel Xeon).", "r²SCAN+rVV10 relaxation in a fixed cell, 27 runs (6 k-points, spin-polarised): from 1.7 min (149 atoms, 8 steps) to 5.0 min (149 atoms, 15 steps) on 16 vCPUs (AMD EPYC), summing to 68 min.", "r²SCAN+rVV10 single point, 36 runs (spin-polarised): from 37 s (150 atoms, 6 k-points) to 2.6 min (149 atoms, 12 k-points) on 16 vCPUs (AMD EPYC), summing to 45 min.", "Together these used 35 vCPU-hours.", "Its runs, timed or not, include those on the perfect crystal, but not any shared ones behind its element's energy."]}}